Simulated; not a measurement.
{"formula": "MnFe3P2", "space_group": "Pm", "property": "relaxed structure and formation energy", "method": {"name": "r²SCAN", "program": "dft", "known_error": "On magnetic metals in our tests, it missed measured formation enthalpies by 0.08 eV per atom and volumes by 2% on average. Its competing phases and elements may have used any of our builds. Put on one zero, their energies agreed within 0.13 meV per atom in nine of ten, but about one magnetic run in fifty ended in another state."}, "notes": ["A learned potential took the relaxation's first steps, and DFT finished it. No distortion of lower symmetry was looked for, except any that an order of spins or orbitals brings, so the crystal may be unstable against one.", "The hull is built from a list of measured and predicted phases of these elements, in the same method. Most of those were relaxed by a learned potential and then loosely by DFT, which in a few left the potential's cell as it was.", "In our tests the cohesive energies of 22 transition metals missed by 0.4 eV per atom on average, and a compound carries its elements' errors in proportion.", "The states at the Fermi level are averaged over about 0.1 eV.", "A label such as Mn1 counts that element's sites, in the structure's order.", "r²SCAN puts the magnetic metals Cr, Fe and Co too low in energy beside many of their compounds, so one that has been made can seem unstable, most of all where that element is among its competing phases. In our tests, the formation energies of CoSb, Co₂P, Zr₂Co, HfCo₂, FeGe, FeSi and Cr₃Si lay about 0.1 to 0.2 eV per atom above measured ones, but those of Pt's alloys with Cr or Fe (CrPt₃, FePt, FePt₃ and Fe₃Pt) lay about as far below.", "r²SCAN can give a metal moments that are too large, or that the real one lacks, and can choose the wrong order."], "caution": "Some of these results are doubtful; see the notes after them.", "values": {"formation_energy_eV_per_atom": -0.403, "energy_above_hull_meV_per_atom": 27, "cohesive_energy_eV_per_atom": 4.4, "band_gap_eV": 0.0, "states_at_fermi_level_per_eV_per_atom": 0.46, "unenhanced_sommerfeld_coefficient_mJ_per_K2_per_mol_of_atoms": 1.09, "density_g_per_cm3": 6.94, "volume_Å3_per_atom": 11.35, "magnetic_order": "ferromagnetic", "kind_of_order_is_decided_in_this_method": false, "net_moment_μB_per_formula_unit": 8.14, "dimensions_of_bonding": 3, "is_polar": true, "nearest_neighbours_Å": {"Fe–P": 2.18, "Mn–P": 2.42}, "neighbours": {"Mn1, Mn2 and Mn3": "5 P at 2.42 to 2.47 Å and 6 Fe at 2.60 to 2.76 Å", "Fe1, Fe2 and Fe3": "5 P at 2.41 to 2.47 Å and 6 Fe at 2.57 to 2.76 Å", "Fe4": "4 P (3 at 2.18 and 1 at 2.22 Å), 4 Fe (1 at 2.63, 1 at 2.65 and 2 at 2.76 Å) and 4 Mn (2 at 2.63 and 2 at 2.76 Å) [FeP₄ tetrahedron, angles 99 to 115°]", "Fe5 and Fe8": "4 P at 2.27 to 2.30 Å, 6 Fe at 2.57 to 2.68 Å and 2 Mn at 2.67 to 2.69 Å [FeP₄ tetrahedron, angles 92 to 117°]", "Fe6 and Fe9": "4 P at 2.28 to 2.30 Å, 4 Mn at 2.60 to 2.68 Å and 4 Fe at 2.59 to 2.68 Å [FeP₄ tetrahedron, angles 92 to 118°]", "Fe7": "4 P (2 at 2.18, 1 at 2.19 and 1 at 2.21 Å), 2 Mn at 2.63 Å and 6 Fe (2 at 2.63, 2 at 2.75 and 2 at 2.76 Å) [FeP₄ tetrahedron, angles 99 to 115°]", "P1": "8 Fe at 2.18 to 2.44 Å and 1 Mn at 2.47 Å [PFe₈Mn tricapped trigonal prism]", "P2": "7 Fe at 2.18 to 2.42 Å and 2 Mn at 2.42 and 2.47 Å [PFe₇Mn₂ tricapped trigonal prism]", "P3 and P5": "7 Fe at 2.18 to 2.47 Å and 2 Mn at 2.45 to 2.46 Å", "P4 and P6": "5 Fe at 2.21 to 2.45 Å and 4 Mn at 2.45 to 2.46 Å"}, "shortest_distances_of_other_pairs_Å": {"Mn–Mn": 3.11}, "lowest_mixture_of_other_formulas": [{"formula": "MnFeP", "space_group": "P-62m", "share_of_atoms": 0.5, "formation_energy_eV_per_atom": -0.536, "structure_is_by_analogy": true}, {"formula": "Fe3P", "space_group": "I-4", "share_of_atoms": 0.333, "formation_energy_eV_per_atom": -0.264, "structure_is_from": "the Materials Project"}, {"formula": "FeP", "space_group": "Pnma", "share_of_atoms": 0.167, "formation_energy_eV_per_atom": -0.45, "structure_is_from": "the Materials Project"}], "energy_above_that_mixture_meV_per_atom": 27}, "structure": {"cell": {"a": 5.935, "b": 3.306, "c": 10.411, "beta": 90.15}, "sites": [["Mn", "1a", 0, 0, 0], ["Mn", "1a", 0.0954, 0, 0.7068], ["Mn", "1a", 0.5026, 0, 0.5013], ["Fe", "1a", 0.0972, 0, 0.2879], ["Fe", "1a", 0.5931, 0, 0.2094], ["Fe", "1a", 0.5994, 0, 0.791], ["Fe", "1b", 0.157, 0.5, 0.4971], ["Fe", "1b", 0.274, 0.5, 0.1279], ["Fe", "1b", 0.274, 0.5, 0.8707], ["Fe", "1b", 0.6563, 0.5, 0.9999], ["Fe", "1b", 0.7734, 0.5, 0.3695], ["Fe", "1b", 0.7728, 0.5, 0.6265], ["P", "1a", 0.4166, 0, 0.9978], ["P", "1a", 0.9181, 0, 0.497], ["P", "1b", 0.3931, 0.5, 0.337], ["P", "1b", 0.392, 0.5, 0.663], ["P", "1b", 0.8917, 0.5, 0.1622], ["P", "1b", 0.8927, 0.5, 0.8363]], "relaxed_in": "r²SCAN", "before_relaxation": {"source": "a calculated one from the Materials Project", "space_group": "Pm", "cell": {"a": 5.9, "b": 3.386, "c": 10.253, "beta": 90.15}, "sites": [["Mn", "1a", 0, 0, 0], ["Mn", "1a", 0.1125, 0, 0.7032], ["Mn", "1a", 0.5014, 0, 0.4974], ["Fe", "1a", 0.1138, 0, 0.2931], ["Fe", "1a", 0.6126, 0, 0.2022], ["Fe", "1a", 0.6142, 0, 0.7947], ["Fe", "1b", 0.1632, 0.5, 0.4967], ["Fe", "1b", 0.2821, 0.5, 0.1256], ["Fe", "1b", 0.2833, 0.5, 0.872], ["Fe", "1b", 0.6631, 0.5, 0.9992], ["Fe", "1b", 0.7814, 0.5, 0.3699], ["Fe", "1b", 0.7825, 0.5, 0.6246], ["P", "1a", 0.4153, 0, 0.9995], ["P", "1a", 0.9145, 0, 0.4917], ["P", "1b", 0.4081, 0.5, 0.3307], ["P", "1b", 0.4075, 0.5, 0.6654], ["P", "1b", 0.9074, 0.5, 0.1658], ["P", "1b", 0.9073, 0.5, 0.8338]]}}, "notes_on_the_results": {"notes": ["Through its 5 P, Mn1 shares edges with 3 Mn and 9 Fe, and corners with 2 Mn (Mn–P–Mn 135°) and 14 Fe. Through its 5 P, Mn2 shares edges with 4 Mn and 8 Fe, and corners with 5 Mn (Mn–P–Mn 115 to 141°) and 11 Fe. Through its 5 P, Mn3 shares edges with 3 Mn and 9 Fe, and corners with 3 Mn (Mn–P–Mn 115 to 141°) and 13 Fe. Through its 4 to 5 P, each Fe shares edges with 2 to 4 Mn and 4 to 10 Fe, and corners with 2 to 9 Mn and 7 to 14 Fe (Fe–P–Fe 92 to 143°).", "The formation energy is relative to antiferromagnetic δ-Mn (lower in r²SCAN than its usual form), ferromagnetic bcc Fe and black P (measured enthalpies usually start from red P or else from white P, which lies higher).", "Another structure of this formula, one built by analogy with a form of Fe₃NiP₂, in space group Pmc2_1, lies 1 meV per atom below the crystal, which counts as a tie, and has nearly the same volume.", "The magnetic order is undecided, since the lowest states are too close to rank with confidence."]}, "run_times": {"relaxation_and_ground_state": ["The learned potential PET-OMat, first guess at the structure, which DFT may not use (18 atoms): 7 s on 4 vCPUs (Intel Xeon).", "r²SCAN single point, 10 runs (spin-polarised): from 59 s (18 atoms, 150 k-points, light settings) to 2.6 min (18 atoms, 48 k-points) on 4 vCPUs, summing to 16 min.", "r²SCAN single point, 8 runs (spin-polarised): from 16 s (18 atoms, 150 k-points, light settings) to 53 s (18 atoms, 448 k-points) on 16 vCPUs (AMD EPYC), summing to 4.3 min.", "r²SCAN relaxation, 2 runs (spin-polarised, 6 steps): 74 s (18 atoms, 192 k-points) and 3.1 min (36 atoms, 96 k-points) on 16 vCPUs (AMD EPYC).", "r²SCAN relaxation, 3 runs (18 atoms, spin-polarised): from 99 s (180 k-points, 4 steps) to 8.8 min (162 k-points, 10 steps) on 4 vCPUs (Intel Xeon 6975P-C), summing to 16 min.", "r²SCAN single point, with its SCF unconverged, 18 runs (spin-polarised, light settings): from 7.3 min (18 atoms, 162 k-points) to 73 min (36 atoms, 90 k-points) on 4 vCPUs, summing to 5.8 h.", "r²SCAN single point, 25 runs (spin-polarised, light settings): from 79 s (18 atoms, 162 k-points) to 19 min (36 atoms, 99 k-points) on 16 vCPUs, summing to 2.9 h.", "r²SCAN single point, 9 runs (spin-polarised, light settings): from 72 s (18 atoms, 162 k-points) to 3.1 min (36 atoms, 99 k-points) on one H100 GPU, summing to 18 min.", "r²SCAN single point, 5 runs (36 atoms, 90 k-points, spin-polarised, light settings): 7.9 to 14 min each on 4 vCPUs, summing to 48 min.", "r²SCAN single point (36 atoms, 90 k-points, spin-polarised, light settings): 15 min on 32 vCPUs (AMD EPYC).", "r²SCAN relaxation, with its SCF unconverged (18 atoms, 192 k-points, spin-polarised, 1 step): 24 min on 4 vCPUs (AMD EPYC 9R45).", "r²SCAN relaxation (18 atoms, 192 k-points, spin-polarised, 8 steps): 7.2 min on one H100 GPU.", "r²SCAN single point, 2 runs (36 atoms, 224 k-points, spin-polarised): 1.9 to 2.5 min each on 16 vCPUs (AMD EPYC).", "r²SCAN single point (18 atoms, 448 k-points, spin-polarised): 5 s on one H100 GPU.", "r²SCAN single point, 13 runs (spin-polarised): from 49 s to 5.5 min (both of those: 18 atoms, 162 k-points, light settings) on 4 vCPUs, summing to 30 min.", "r²SCAN relaxation, 2 runs (18 atoms, 180 k-points, spin-polarised, 8 steps): 3.8 to 6.2 min each on 4 vCPUs (Intel Xeon 6975P-C).", "r²SCAN relaxation (36 atoms, 96 k-points, spin-polarised, 6 steps): 2.3 min on 16 vCPUs (AMD EPYC).", "r²SCAN single point with band energies (18 atoms, 448 k-points, bands at 323 k-points, spin-polarised): 93 s on 16 vCPUs (AMD EPYC).", "Together these used 92 vCPU-hours and 25 min of an H100."]}}